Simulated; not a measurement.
{"formula": "Y2SnTe", "space_group": "I4_1/amd", "property": "electric field gradients and quadrupole couplings", "method": {"name": "r²SCAN+rVV10", "program": "dft", "known_error": "In our tests on 74 crystals, 83 quadrupole couplings of various elements lay typically 10% from the measured ones, and within 25% four times in five, though small ones can be far off."}, "notes": ["The gradients are for atoms at rest. Vzz is the tensor's principal value of largest size.", "Spin–orbit coupling is left out, which can move the gradients at and beside Sn and Te. In our tests it moved some heavy elements' by next to nothing, and Bi's in Bi₂Se₃ by over half."], "caution": "Some of these results are doubtful; see the notes after them.", "values": {"sites": {"Y": {"Vzz_1e21_V_per_m2": -4.36, "asymmetry": 0.85}, "Sn": {"Vzz_1e21_V_per_m2": -2.58, "asymmetry": 0.0, "Vzz_axis": "along c (towards a neighbouring Y)"}, "Te": {"Vzz_1e21_V_per_m2": 3.57, "asymmetry": 0.0}}}, "structure": {"origin_choice": 2, "cell": {"a": 6.178, "c": 12.425}, "sites": [["Y", "8e", 0, 0.25, 0.1199], ["Sn", "4a", 0, 0.75, 0.125], ["Te", "4b", 0, 0.25, 0.375]], "relaxed_in": "r²SCAN+rVV10", "starting_structure": "a calculated one from the Alexandria database"}, "ground_state": {"method": "r²SCAN+rVV10", "program": "dft", "energy_above_hull_meV_per_atom": 0, "magnetic_order": "none"}, "notes_on_the_results": {"notes": ["By Löwdin's projections, Sn's p orbital along the axis of Vzz holds 1.14 electrons, and the two across it 1.13 each on average. These counts move charge from anions to cations, so they compare only between sites with like neighbours, and to about 0.03 electron. In our tests an imbalance of under 0.2 electron followed the gradient poorly.", "At Y and Te, a coarser mesh of k-points may change the gradient by up to a quarter, or by 0.04 × 10²¹ V/m² where it is small.", "Where the asymmetry is near 1, Vzz's sign and axis say little."]}, "run_times": {"this_property": ["r²SCAN+rVV10 single point with electric field gradients, 2 runs (8 atoms): 10 s (864 k-points) and 14 s (2,025 k-points) on 16 vCPUs (AMD EPYC).", "r²SCAN+rVV10 single point (8 atoms, 392 k-points): 24 s on 4 vCPUs (AMD EPYC).", "Together these used 8.0 vCPU-minutes."]}}